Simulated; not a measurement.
{"formula": "ZrTe3", "space_group": "P2_1/m", "property": "plasma frequency and Fermi velocity", "method": {"name": "r²SCAN+rVV10", "program": "The DFT code and BoltzTraP2 26.3.1", "known_error": "In our tests on 28 metals, its plasma frequencies missed the measured ones by 13% in the median and were mostly too high, most of all in the magnets Fe and FeSn, at 1.7 and 2.6 times the measured."}, "notes": ["BoltzTraP2 interpolated the bands from 1800 irreducible k-points. The sums over the Fermi surface are at 300 K, without spin–orbit coupling. The plasma frequency is Drude's, unscreened. All electrons are taken to have one mean free path λ, which isn't calculated. Correlations that make electrons heavier are left out."], "values": {"plasma_frequency_eV": 3.33, "rms_fermi_velocity_1e5_m_per_s": 6.33, "resistivity_times_mean_free_path_1e-16_ohm_m2": 32.8, "lowest_plasma_frequency_eV": 0.73, "highest_plasma_frequency_eV": 5.23, "resistivity_times_mean_free_path_along_best_axis_1e-16_ohm_m2": 15.2, "resistivity_times_mean_free_path_along_worst_axis_1e-16_ohm_m2": 339}, "structure": {"cell": {"a": 5.902, "b": 3.943, "c": 10.242, "beta": 97.89}, "sites": [["Zr", "2e", 0.2103, 0.25, 0.3332], ["Te", "2e", 0.0707, 0.25, 0.83], ["Te", "2e", 0.5941, 0.25, 0.8365], ["Te", "2e", 0.7364, 0.25, 0.4466]], "relaxed_in": "r²SCAN+rVV10", "starting_structure": "a measured one from the Crystallography Open Database"}, "ground_state": {"method": "r²SCAN+rVV10", "program": "dft", "energy_above_hull_meV_per_atom": 0, "magnetic_order": "none"}, "notes_on_the_results": {"notes": ["The plasma frequency is 5.23 eV along a, 2.31 along b and 0.73 normal to the ab plane, with a root mean square of 3.33.", "The resistivity times λ is 15.2 × 10⁻¹⁶ Ω m² along a, 44.1 along b and 339 normal to the ab plane, with a harmonic mean of 32.8."]}, "run_times": {"this_property": ["r²SCAN+rVV10 single point with band energies, 7 runs (8 atoms, 192 k-points): from 8 s (bands at 102 k-points) to 68 s (bands at 1,800 k-points) on 16 vCPUs (AMD EPYC), summing to 2.6 min.", "BoltzTraP2, band interpolation and Boltzmann transport, 4 runs (8 atoms, 6 bands): from 5 s (102 irreducible k-points) to 21 s (1,800 irreducible k-points) on 4 vCPUs (AMD EPYC), summing to 37 s.", "Together these used 45 vCPU-minutes."]}}